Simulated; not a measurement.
{"formula": "LiCl", "space_group": "Fm-3m", "property": "the elastic constants, and the bulk, shear and Young's moduli, in a hybrid", "method": {"name": "small strains in a hybrid, starting from the crystal as relaxed in HSEsol", "program": "dft", "run_in": "HSEsol", "as_run": ["The DFT code strained the relaxed crystal in HSEsol. Its stresses are corrected for a coarse k-mesh by runs of r²SCAN."], "in_general": "The crystal is strained slightly along each independent direction, in the hybrid that relaxed it and its own magnetic order. Each cell's atoms are relaxed on a coarse k-mesh, and r²SCAN's change of stress on a fine one corrects for that, except in a magnetic or correlated insulator, or where a strain nearly closes r²SCAN's gap. The moduli are Hill's means at 0 K. The DFT code relaxes the crystal and each strained cell's atoms, and gives the stresses. Our own scripts combine them and fit the constants."}, "notes": ["The DFT code strained the relaxed crystal in HSEsol. Its stresses are corrected for a coarse k-mesh by runs of r²SCAN."], "structure": {"cell": {"a": 5.052}, "sites": [["Li", "4a", 0, 0, 0], ["Cl", "4b", 0.5, 0.5, 0.5]], "relaxed_in": "HSEsol", "starting_structure": "a measured one from the Crystallography Open Database"}, "values": {"bulk_modulus_in_GPa": 36, "shear_modulus_in_GPa": 25, "Young's_modulus_in_GPa": 60}, "notes_on_the_results": {"notes": ["Elastic constants in GPa (atoms relaxed under strains of about 1%): C₁₁ = 65.0, C₁₂ = 22.2, C₄₄ = 27.2.", "A polycrystal, by Hill's mean: bulk modulus 36.5 GPa, shear modulus 24.7 GPa, Young's modulus 60.5 GPa, Poisson's ratio 0.22.", "Held at the hybrid's lattice and not its own, and with its atoms relaxed, r²SCAN gives a bulk modulus of 40.6 GPa and a shear modulus of 27.0 GPa."]}, "run_times": {"this_calculation": ["r²SCAN relaxation in a fixed cell for the elastic constants, 3 runs (2 atoms, 8×8×8 k-mesh, 1 step): 2 to 4 s each on 4 vCPUs (AMD EPYC), summing to 9 s.", "HSEsol relaxation in a fixed cell for the elastic constants, 2 runs (2 atoms, 5×5×5 k-mesh, 1 step): 4 to 5 s each on 16 vCPUs (AMD EPYC).", "r²SCAN single point for the elastic constants, 4 runs (2 atoms): from 1 s (5×5×5 k-mesh) to 1 s (8×8×8 k-mesh) on 4 vCPUs (AMD EPYC), summing to 4 s.", "Together these used 3.3 vCPU-minutes."]}}